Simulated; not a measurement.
{"property": "capture of carriers at a defect's level", "host": "silicon", "formula": "Si", "space_group": "Fd-3m", "defect": "Ga on a site of Si next to an interstitial Ni", "symbol": "Ga_Si–Ni_i", "level": "(0/-1)", "series": ["Capture at the levels of Ga_Si–Ni_i in silicon", "Capture at the (0/-1) level of Ga_Si in silicon, alone and with a neighbouring defect", "Capture at the (0/-1) level of Ni_i in silicon, alone and with a neighbouring defect"], "method": "Every value is calculated by DFT, and not measured, in our plane-wave PAW DFT code. Each is under its method's name: the screened hybrid HSE06; DD-r²SCAN, which is r²SCAN with a share of 1/ε∞ = 0.089 of unscreened exact exchange; the middle-range hybrid HISS; or plain r²SCAN, whose gap is too narrow. The cell has 216 sites, on r²SCAN's lattice, with a shifted 2×2×2 k-mesh and smooth cutoffs centred on 360 eV (HSE06 and HISS) and 480 eV (DD-r²SCAN and r²SCAN). Each charge's start came from a search of many sites, shapes and spins in r²SCAN and HSE06, on an earlier build. HSE06 relaxed those starts. To find two states that a downhill path joins, one charge's structure is then given the other charge and relaxed. Each method relaxed both states at those spins, and followed each along the line through the minima, with closed shells kept unpolarised. Lower electronic states were searched for at both minima's structures, and not at the other points. The points take a looser SCF tolerance than the default, which moved a test's energy by under 0.2 meV. Where the carrier leaves its orbital on the defect, the difference of the two curves is extended as a straight line. Levels have Kumagai and Oba's correction (Phys. Rev. B 89, 195205), and count from that method's own band edges. Cross-sections follow Alkauskas, Yan and Van de Walle (Phys. Rev. B 90, 075202), on each method's anharmonic curves. All take HSE06's electron–phonon coupling with the bands within 26 meV of the edge, uncorrected for the cell's charge, and a point charge's Sommerfeld factor at HSE06's harmonic mean mass. That analysis is by our own code. There is no spin–orbit coupling, dispersion term, vibrational entropy or narrowing of the gap by vibrations.", "lab_check": {"result": "This kind missed most of the marks that were set before it was compared with measurements. Only its levels passed. The figures are HSE06's, mostly for Si, Ge and GaN, and no gate oxide or silicon nitride was checked.", "levels": "Passed in HSE06 and DD-r²SCAN, and missed in the other two. 55 of 57 were found, and missed by 0.13 eV on average (10% of the gap), and by up to 0.67. DD-r²SCAN's missed by 0.13, HISS's by 0.18 and r²SCAN's by 0.28. Differences within a host missed by 0.14 eV, which is 90% of their mean size, though those over 0.2 eV had the right sign in 93% of pairs. The only three in oxides (Ga₂O₃ and ZnO) were all about 0.4 eV too shallow (34 to 71% of their depth). HSE06's gaps of GaN and AlN are 8% too narrow, and the other hybrids' 5 to 16% too wide. Oxides' gaps may be further off.", "relaxation_energies": "Missed. 20 were too large by 0.17 eV on average (53% of the measured mean), as an offset and not a factor, and the other hybrids' were larger still. In GaN about 0.07 eV of that comes from how the measured ones are defined. Changes within a host were good to 28%, and those over 0.1 eV had the right sign in 96% of pairs. Ten phonon energies were 37% too low, largely as they leave out the ions beyond the cell.", "light": "Missed. All 16 energies were too low, by 0.45 eV on average (17%; DD-r²SCAN's missed by 12% and HISS's by 11%) and by up to 1.3 in ZnO, though changes over 0.2 eV within a host all had the right sign. Ten widths in GaN were within 11% on average, but their order was unreliable.", "cross_sections": "Missed badly. 30 of 44 got a value. The 16 that release under three times their relaxation energy were off by a median factor of 10, and by up to 10⁵. The other 14 were off by a median factor of about 6,000, and by up to 10¹⁰ or more, nearly all too low, as were all 7 at attractive centres.", "barriers": "Missed. The cross-sections' own had a value for only 11, which missed by 0.02 eV on average, or as much as their size. Of the 16 classical barriers on the curves, 8 were under 0.1 eV, and the rest were 0.12 to 2.3 eV. So a high barrier or a small cross-section here doesn't show that the real capture is slow."}, "known_error": "A random sample, of 69 levels of 25 defects, was repeated in HSE06 in a cell about twice as large, at one k-point. In gaps over 2 eV the levels moved by 0.3% of the gap on average, the relaxation energies by 1.5% of their mean and the barriers by 5% of theirs. In narrower gaps those were 1.3%, 7% and 27%, the last mostly in a few cases. Cross-sections typically moved under twofold, but at worst by over 10⁵ (in Ge). By the later, fuller set of those repeats, about one in nine distances between the minima, and one in seven Huang–Rhys factors, moved by 10% or more. Searching 26 crossings in all coordinates changed their barriers by about 20% of their mean, and lowered 5 by over 0.1 eV. In a small cell, VASP's HSE06 repeated 172 sums of the two relaxation energies to 0.3% of their mean in the wider gaps, and to 0.5% in the narrower. In one more it ended in another electronic state, and was 55% higher. A barrier that rests on an extended curve is rough. Searching 61 defects again, with three times the random moves, found a lower state at 7 of their 183 stable charges (4%).", "definitions": "Q is the mass-weighted distance along the straight line from the higher charge's minimum (x = 0) to the lower's (x = 1). A charge's relaxation energy is its energy at the other's structure above its own minimum. Its phonon energy is from the cell's curvature along Q about that minimum, and its Huang–Rhys factor counts the phonons in its relaxation. A barrier on the curves is the least classical energy at which the two states meet, with the carrier at its band's edge. Tunnelling or a crossing off the line can make a real activation energy far lower, and a repulsive centre's field adds to it. Marcus's is (released − λ)²/4λ, for the mean relaxation energy λ, where the two are within twofold. A capture is inverted if it releases more than the final charge's relaxation energy. Light's energies are vertical ones, between the level and that band's edge. They're given where they lie in the gap and both charges keep the carrier on the defect, and don't show that it glows. A width is at half height, for a Gaussian. It takes one vibration along the line for all those in the cell, and so is narrower than they would give wherever soft and stiff ones both take part. A cross-section is for direct capture by many phonons alone, into one final structure, and is the coefficient over √(3kT/m), with the density-of-states mass. It leaves out capture through excited or hydrogen-like states, other vibrations, Auger capture and light, so a real one can be far larger. The carrier is taken to be in its band, though many oxides trap holes by themselves. A host's atom between the sites, with an empty site beside it, has sometimes just swung aside by about 1 Å, with its bonds whole. A small v is a vacancy.", "band_gap_eV": {"HSE06": 1.14, "DD-r²SCAN": 1.15, "HISS": 1.42, "r²SCAN": 0.77}, "level_above_valence_band_eV": {"HSE06": 0.69, "DD-r²SCAN": 0.59, "HISS": 0.96, "r²SCAN": 0.37}, "distance_between_the_minima_u½Å": {"HSE06": 2.04, "DD-r²SCAN": 1.98, "HISS": 1.61, "r²SCAN": 1.88}, "longest_move_of_an_atom_Å": {"HSE06": 0.24, "DD-r²SCAN": 0.23, "HISS": 0.17, "r²SCAN": 0.22}, "states": [{"charge": 0, "net_spin_μB": 1, "structure_in_HSE06": "One Ni lies between the sites, with 5 Si at 2.30 to 2.36 Å and 1 Ga at 2.37 Å. One Ga lies on a 4-fold site of Si, with 4 Si at 2.36 to 2.55 Å and 1 Ni at 2.37 Å. Those two atoms are 2.37 Å apart.", "relaxation_energy_eV": {"HSE06": 0.11, "DD-r²SCAN": 0.1, "HISS": 0.13, "r²SCAN": 0.08}, "phonon_energy_meV": {"HSE06": 15, "DD-r²SCAN": 15, "HISS": 20, "r²SCAN": 14}, "Huang_Rhys_factor": {"HSE06": 7.4, "DD-r²SCAN": 6.7, "HISS": 6.4, "r²SCAN": 5.6}}, {"charge": -1, "net_spin_μB": 0, "structure_in_HSE06": "One Ni lies between the sites, with 5 Si at 2.28 to 2.37 Å and 1 Ga at 2.40 Å. One Ga lies on a 4-fold site of Si, with 4 Si at 2.34 to 2.46 Å and 1 Ni at 2.40 Å. Those two atoms are 2.40 Å apart.", "relaxation_energy_eV": {"HSE06": 0.11, "DD-r²SCAN": 0.1, "HISS": 0.13, "r²SCAN": 0.08}, "phonon_energy_meV": {"HSE06": 15, "DD-r²SCAN": 15, "HISS": 21, "r²SCAN": 14}, "Huang_Rhys_factor": {"HSE06": 7.3, "DD-r²SCAN": 6.7, "HISS": 6.2, "r²SCAN": 5.8}}], "electron_capture": {"reaction": "Ga_Si–Ni_i(0) + e⁻ → Ga_Si–Ni_i(-1)", "centre": "neutral", "energy_released_eV": {"HSE06": 0.45, "DD-r²SCAN": 0.56, "HISS": 0.46, "r²SCAN": 0.41}, "barrier_on_the_curves_eV": {"HSE06": 0.36, "DD-r²SCAN": 1.06, "HISS": 0.23, "r²SCAN": 0.46}, "Marcus's_barrier_eV": {"HSE06": 0.26, "DD-r²SCAN": 0.53, "HISS": 0.22, "r²SCAN": 0.34}, "emitted_light_eV": {"HSE06": 0.34, "DD-r²SCAN": 0.46, "HISS": 0.33, "r²SCAN": 0.32}, "its_width_at_0_K_eV": {"HSE06": 0.09, "DD-r²SCAN": 0.09, "HISS": 0.12, "r²SCAN": 0.08}, "absorbed_light_that_frees_the_carrier_eV": {"HSE06": 0.57, "DD-r²SCAN": 0.66, "HISS": 0.59, "r²SCAN": 0.48}, "doubts_on_the_cross_section": "In HSE06 the capture releases over three times its relaxation energy, where one vibration gives far too little, and other routes usually take over. With the coupling at Ga_Si–Ni_i(0) instead, HSE06 gives 1.5e-18 cm².", "direct_multiphonon_cross_section_at_300_K_cm²": {"HSE06": 1.4e-20, "DD-r²SCAN": "under 1e-24", "HISS": 2.4e-19, "r²SCAN": 3e-21}, "in_HSE06": {"coupling_eV_per_u½Å": 0.0017, "coupling_taken_at": "Ga_Si–Ni_i(-1)", "Sommerfeld_factor_at_300_K": 1.0, "coefficient_at_300_K_cm³_per_s": 2.9e-13, "cross_section_cm²": {"150 K": 1.1e-22, "450 K": 1.9e-19}, "its_activation_energy_near_300_K_eV": 0.18}}, "hole_capture": {"reaction": "Ga_Si–Ni_i(-1) + h⁺ → Ga_Si–Ni_i(0)", "centre": "attractive", "energy_released_eV": {"HSE06": 0.69, "DD-r²SCAN": 0.59, "HISS": 0.96, "r²SCAN": 0.37}, "barrier_rests_on_an_extended_curve_in": "HSE06, DD-r²SCAN, HISS and r²SCAN", "barrier_on_the_curves_eV": {"HSE06": "0.8 to 1.2, by where the extension begins", "DD-r²SCAN": "0.7 to 1.1, by where the extension begins", "HISS": 2.13, "r²SCAN": 0.33}, "Marcus's_barrier_eV": {"HSE06": 0.74, "DD-r²SCAN": 0.6, "HISS": 1.32, "r²SCAN": 0.26}, "emitted_light_eV": {"HSE06": 0.57, "DD-r²SCAN": 0.49, "HISS": 0.83, "r²SCAN": 0.29}, "its_width_at_0_K_eV": {"HSE06": 0.09, "DD-r²SCAN": 0.09, "HISS": 0.12, "r²SCAN": 0.07}, "absorbed_light_that_frees_the_carrier_eV": {"HSE06": 0.8, "DD-r²SCAN": 0.69, "HISS": 1.09, "r²SCAN": 0.45}, "doubts_on_the_cross_section": "An attractive centre often captures much faster through its hydrogen-like states.", "direct_multiphonon_cross_section_at_300_K_cm²": {"HISS": "under 1e-24", "r²SCAN": 1.7e-17}, "in_HSE06": {"coupling_eV_per_u½Å": 0.014, "coupling_taken_at": "Ga_Si–Ni_i(0)", "Sommerfeld_factor_at_300_K": 6.9}}, "agreement_between_methods": {"the_level_lies": {"in the gap's upper half": "HSE06, DD-r²SCAN and HISS", "in the gap's lower half": "r²SCAN"}, "the_lower_barrier_on_the_curves_is": {"the electron's": "HISS", "the hole's": "r²SCAN"}, "the_electron's_capture_is": {"inverted": "HSE06, DD-r²SCAN, HISS and r²SCAN"}, "the_hole's_capture_is": {"inverted": "HSE06, DD-r²SCAN, HISS and r²SCAN"}, "range_of_λ_among_the_hybrids_as_percent_of_its_mean": 26}, "atoms_in_HSE06": {"orbital_that_takes_the_carrier": "By Löwdin's projections at x = 0.5 and one k-point, which can make like atoms differ, it has 41% on Ni1 (mostly d), 10% on Ga1 (mostly p), 9% on Si1 (mostly p), 7% on Si2 (mostly p) and 6% on Si3 (mostly p), and 6% on the half of the atoms that is furthest from the defect.", "bonds_and_near_distances_that_change_most_Å_from_0_to_-1": ["Si3–Ga1 2.549 → 2.462", "Si2–Ga1 2.548 → 2.462", "Si6–Ni1 2.361 → 2.277", "Si5–Ni1 2.361 → 2.277", "Si2–Ni1 2.330 → 2.369", "Si3–Ni1 2.331 → 2.369"], "columns": "atom | place at x = 0, in Å from the defect's middle | move to x = 1, in Å | moments at x = 0 and 1, in μB", "nearest_atoms": ["Ga1 | 0.34 0.34 -1.08 | 0.02 0.02 0.03 | 0.09 0.00", "Ni1 | -0.34 -0.34 1.08 | -0.16 -0.16 -0.08 | 0.52 0.00", "Si1 | -1.03 -1.03 3.17 | 0.00 0.00 -0.01 | 0.06 0.00", "Si2 | -1.09 1.77 0.46 | 0.04 -0.04 -0.04 | 0.05 0.00", "Si3 | 1.78 -1.09 0.46 | -0.04 0.04 -0.04 | 0.05 0.00", "Si4 | 1.75 1.75 -2.35 | 0.00 0.00 0.00 | 0.01 0.00", "Si5 | -2.49 0.37 1.77 | 0.03 -0.01 0.01 | 0.00 0.00", "Si6 | 0.37 -2.49 1.77 | -0.01 0.03 0.01 | 0.01 0.00", "Si7 | -1.07 -1.07 -2.37 | 0.02 0.02 0.02 | 0.00 0.00"]}, "curves_in_HSE06": {"columns": "x | Q in u½Å | the cell's energy in eV above its own minimum, of Ga_Si–Ni_i(0) | of Ga_Si–Ni_i(-1). Brackets mark a point that the curve leaves out, as one charge's electrons are changing their state there or before it, and a dash one that wasn't obtained.", "points": ["-4.73 | -9.66 | 2.381 | (3.041)", "-3.46 | -7.06 | 1.363 | (2.012)", "-2.26 | -4.61 | 0.601 | 1.131", "-1.12 | -2.28 | 0.146 | 0.487", "0.00 | 0.00 | 0.000 | 0.112", "0.25 | 0.51 | 0.007 | 0.063", "0.50 | 1.02 | 0.028 | 0.029", "0.75 | 1.53 | 0.063 | 0.007", "1.00 | 2.04 | 0.111 | 0.000", "2.11 | 4.31 | 0.480 | 0.146", "3.25 | 6.64 | (0.979) | 0.589", "4.52 | 9.22 | – | 1.394", "5.79 | 11.82 | – | 2.750"]}, "host_crystal": {"primitive_cell_Å": ["0.0000 2.7221 -2.7221", "-2.7221 -2.7221 0.0000", "0.0000 2.7221 2.7221"], "supercell_matrix": [[-3, -6, -3], [-3, 0, 3], [-3, 0, -3]], "nearest_image_Å": 16.3, "means_over_directions_in_HSE06": {"optical_permittivity": 11.22, "static_permittivity": 11.2}, "masses_of_one_band_and_valley_in_HSE06": {"electron": {"density_of_states": 0.32, "harmonic_mean": 0.26}, "hole": {"density_of_states": 0.57, "harmonic_mean": 0.22}}}, "run_times": ["HSE06 relaxation and search for lower electronic states in our DFT code, 3 runs (217 atoms): 36 to 45 s each on one H100.", "HSE06 in our DFT code: both charges' relaxations, the points of both curves, and the searches for lower electronic states (217 atoms): 456 s on one H100.", "HSE06 relaxation of the perfect supercell, and band edges in the primitive cell, in our DFT code (216 atoms): 15 s on one H200.", "HSE06 electron–phonon couplings with the band edges in our DFT code (217 atoms): 306 s on one H100.", "DD-r²SCAN in our DFT code: both charges' relaxations, the points of both curves, and the searches for lower electronic states (217 atoms): 813 s on one H100.", "DD-r²SCAN relaxation of the perfect supercell, and band edges in the primitive cell, in our DFT code (216 atoms): 21 s on one H100.", "HISS in our DFT code: both charges' relaxations, the points of both curves, and the searches for lower electronic states (217 atoms): 536 s on one H100.", "HISS relaxation of the perfect supercell, and band edges in the primitive cell, in our DFT code (216 atoms): 27 s on one H200.", "r²SCAN in our DFT code: both charges' relaxations, the points of both curves, and the searches for lower electronic states (217 atoms): 3,854 s on 32 vCPUs (AMD EPYC 9755).", "r²SCAN relaxation of the perfect supercell, and band edges in the primitive cell, in our DFT code (216 atoms): 62 s on 32 vCPUs (AMD EPYC)."]}